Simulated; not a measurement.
{"formula": "LuIr", "space_group": "Pm-3m", "property": "relaxed structure and ground state", "method": {"name": "BEEF-vdW", "program": "VASP 6.6.1", "in_general": "The crystal is relaxed with density functional theory in VASP, a plane-wave PAW code, using BEEF-vdW, a nonlocal van der Waals functional that was trained on molecules, solids and surfaces, with spin. DFT starts from a learned potential's guess (PET-MAD or PET-OMat) where that lies near the starting structure, and from the starting structure too where the guess goes far. A few collinear magnetic orders are tried wherever a moment survives, and the relaxation keeps the starting symmetry unless such an order lowers it. All this is at 0 K, for perfectly ordered crystals, without zero-point energy, spin–orbit coupling or a Hubbard U. VASP gives the energies, forces and stresses, and our own optimiser moves the atoms and the cell, with the stress corrected for the finite cutoff."}, "values": {"volume_Å3_per_atom": 19.19, "density_g_per_cm3": 15.89, "formation_energy_eV_per_atom": -0.915, "band_gap_eV": 0.0, "magnetic_order": "none"}, "structure": {"cell": {"a": 3.373}, "sites": [["Lu", "1a", 0, 0, 0], ["Ir", "1b", 0.5, 0.5, 0.5]], "relaxed_in": "BEEF-vdW", "starting_structure": "a measured one from the Crystallography Open Database", "before_relaxation": {"space_group": "Pm-3m", "cell": {"a": 3.332}, "sites": [["Lu", "1a", 0, 0, 0], ["Ir", "1b", 0.5, 0.5, 0.5]]}}, "measured": ["Measured at an unlisted temperature: a = 3.332 Å (Dwight et al., Acta Crystallographica 18, 835, 1965; COD 2310895). The relaxed volume is 3.7% larger."], "notes_on_the_results": {"notes": ["Relaxed LuIr: space group Pm-3m, 2 atoms in the primitive cell, 19.19 Å³ per atom, 15.89 g/cm³", "Neighbours: Lu has 8 Ir at 2.92 Å and 6 Lu at 3.37 Å. Ir has 8 Lu at 2.92 Å and 6 Ir at 3.37 Å.", "Formation energy: −0.915 eV per atom, from hcp Lu (space group P6_3/mmc) and fcc Ir (space group Fm-3m).", "Magnetism: no moments. No lower state came from starting with parallel spins.", "Band gap (BEEF-vdW): none, so it is a metal. The density of states at the Fermi level, averaged over about 0.1 eV, is 0.37 per eV per atom."]}, "run_times": {"this_calculation": ["VASP, BEEF-vdW single point, 3 runs (2 atoms, light settings): from 12 s (11×11×11 k-mesh) to 26 s (128 k-points, spin-polarised) on 16 vCPUs, summing to 60 s.", "The learned potential PET-OMat, finite-difference Hessian to precondition DFT's relaxation, 2 runs (2 atoms): 8 s each on 4 vCPUs (AMD EPYC).", "VASP, BEEF-vdW relaxation, 2 runs (2 atoms, 3 steps): 36 s (1,372 k-points) and 94 s (2,916 k-points) on 16 vCPUs.", "VASP, BEEF-vdW single point with band energies (2 atoms, 1,024 k-points, bands at 118 k-points): 28 s on 16 vCPUs (AMD EPYC).", "Together these used 59 vCPU-minutes."]}}